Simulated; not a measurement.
{"formula": "CaAu7Ga2Sn2", "space_group": "Cmmm", "property": "Mössbauer parameters", "of": {"nucleus": "119Sn"}, "method": {"name": "r²SCAN", "program": "dft", "known_error": "In our tests its isomer shifts missed 27 measured ones by 0.12 mm/s on average, and its splittings were typically a quarter off, and too large for tin(II)."}, "notes": ["The parameters are for atoms at rest. Velocities are for the γ ray of 23.87 keV. The splitting has the sign of eQVzz, for the excited level's tabulated quadrupole moment Q of −132 mb (Stone, IAEA, INDC(NDS)-0833, 2021).", "The isomer shift is against CaSnO₃ or SnO₂, from the density at the nucleus by a straight line that is fitted to the measured shifts of 27 sites. How well it ranks similar crystals hasn't been tested.", "Spin–orbit coupling is left out, which can move the gradients at and beside Au and Sn. In our tests it moved some heavy elements' by next to nothing, and Bi's in Bi₂Se₃ by over half."], "caution": "The crystal's structure or ground state is in some doubt; see the notes after the results.", "structure": {"cell": {"a": 6.408, "b": 7.181, "c": 10.51}, "sites": [["Ca", "2a", 0, 0, 0], ["Au", "2b", 0.5, 0, 0], ["Au", "4j", 0, 0.3096, 0.5], ["Au", "8m", 0.25, 0.25, 0.1731], ["Ga", "4l", 0, 0.5, 0.2798], ["Sn", "4k", 0, 0, 0.3434]], "relaxed_in": "r²SCAN", "starting_structure": "a calculated one from the Alexandria database"}, "values": {"sites": {"Sn": {"isomer_shift_mm_per_s": 2.55, "quadrupole_splitting_mm_per_s": -1.23, "Vzz_1e21_V_per_m2": 13.6, "asymmetry": 0.74, "Vzz_axis": "along a"}}}, "ground_state": {"method": "r²SCAN", "program": "dft", "energy_above_hull_meV_per_atom": 122, "magnetic_order": "none"}, "notes_on_the_results": {"notes": ["By Löwdin's projections, Sn's valence shell holds 1.65 s and 2.57 p electrons, of which the p orbital along the axis of Vzz holds 0.74 electrons, and the two across it 0.92 each on average. These counts move charge from anions to cations, so they compare only between sites with like neighbours, and to about 0.03 electron. In our tests an imbalance of under 0.2 electron followed the gradient poorly. In a few test crystals an s electron was worth about +3.6 mm/s of shift, and a p electron −0.4.", "The remaining notes are on the crystal's structure and ground state.", "The crystal's relaxation began in space group C2/m with 12 atoms in the primitive cell, and ended within 0.03 Å of the higher symmetry of space group Cmmm.", "Started from a learned potential's guess instead, DFT relaxes the crystal into another form, with space group C2/m and 20.81 Å³ per atom, which is 18 meV per atom lower, and which the energy above the hull doesn't count."]}, "run_times": {"this_property": ["r²SCAN single point with electric field gradients, 2 runs (12 atoms): 32 s (384 k-points) and 57 s (800 k-points) on 16 vCPUs (Intel Xeon).", "r²SCAN single point (12 atoms, 384 k-points): 57 s on 16 vCPUs (Intel Xeon).", "Together these used 39 vCPU-minutes."]}}